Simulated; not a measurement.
{"formula": "K2MnTiS4", "space_group": "Fddd", "property": "altermagnetism and spin splitting", "method": {"name": "r²SCAN+rVV10", "program": "dft", "known_error": "Its classing of a given order agreed with a second analysis for all 137 antiferromagnets in our tests, so it is as sure as the calculated order and structure."}, "notes": ["These values belong to the calculated collinear order, which may well not be the real one, and another order would have others.", "The remaining notes are on the crystal's structure and ground state.", "Without a U, the gap in r²SCAN+rVV10 of a compound with moments on an open d shell can be several times too narrow.", "r²SCAN+rVV10 can choose the wrong magnetic order, or give one to a crystal that really has none."], "values": {"is_altermagnet": false, "largest_spin_moment_within_a_sphere_μB": 3.93}, "structure": {"origin_choice": 2, "cell": {"a": 5.766, "b": 12.969, "c": 22.734}, "sites": [["K", "16g", 0.125, 0.125, 0.3033], ["Mn", "8a", 0.125, 0.125, 0.125], ["Ti", "8b", 0.125, 0.125, 0.625], ["S", "32h", 0.1141, 0.2737, 0.8205]], "relaxed_in": "r²SCAN+rVV10", "starting_structure": "a calculated one from the Alexandria database"}, "ground_state": {"method": "r²SCAN+rVV10", "program": "dft", "energy_above_hull_meV_per_atom": 51, "magnetic_order": "antiferromagnetic"}, "notes_on_the_results": {"notes": ["In the calculated order, spins are parallel out to 5.77 Å, and opposed in all of the Mn–Mn pairs at 6.70 Å and in none at 7.10 Å. The real crystal's pattern can be another.", "It isn't an altermagnet, since an inversion takes one spin's atoms to the other's, which makes the two spins' bands the same at every k-point. None of the orders that were searched is one."]}}